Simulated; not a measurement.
{"material": "NbPd₃ on ZnO(000-1)", "family": "contacts to zinc oxide and gallium oxide", "design": {"semiconductor": "ZnO", "face": "(000-1)", "contact": "NbPd3"}, "name": "NbPd₃ on ZnO(000-1)", "semiconductor": "ZnO", "semiconductor_face": "(000-1)", "contact": "NbPd3", "contact_structure": "relaxed from COD 1538101", "contact_space_group": "I4/mmm", "spin": "none, so any magnetic order is left out", "terminating_element": null, "segregated_element": null, "method": "Periodic cells of alternating semiconductor and contact, each with two interfaces and its own orientation of the contact, which takes the strain. The learned potential PET-MAD chose each cell's endings and arrangement. Our DFT code then relaxed all but the semiconductor's middle in r²SCAN (PAW, 480 eV). A barrier joins r²SCAN's Fermi level to the bulk's HSE06 band edges through the electrostatic potential in that middle, with spin–orbit coupling in the valence edge. It is the named face's, and the interface energy is the mean of that face's and the opposite one's. The interface energy is against the bulk semiconductor and the strained contact, whose strain energy is the learned potential's, at the chemical potentials given, which are in the middle of any range that is left free, and against the pure element for any added atoms. That with no reservoir has each cell at the potentials that favour it least, of those that the two crystals allow. A relaxation has settled once its forces are under 0.12 eV/Å and the next step promises under 0.03 eV, or once they are under 0.35 eV/Å and two steps have gained under 0.03 eV.", "check_against_measurements": {"summary": "This method failed its comparison with measurements on such contacts. Against published electron barriers of 28 contacts on ZnO and β-Ga₂O₃, it was 0.57 eV off (root mean square), and 0.28 eV too low on average. The difference between two contacts was 0.75 eV off, which is worse than the 0.25 eV of predicting none, as it makes barriers vary with the metal far more than measured ones do. Compounds and interface energies are unchecked. That comparison came before the search was made to favour stoichiometric faces, and a rerun of most of its cases was still worse than predicting none. The calculated gaps of ZnO and β-Ga₂O₃ are only 2.50 and 4.19 eV, against a measured 3.35 (as quoted in Allen's thesis, University of Canterbury, 2008) and 4.88 (as quoted by Mock et al., Physical Review B 96, 245205, 2017), so hole barriers are probably too low. So these values are this method's, and aren't known to be a real contact's.", "properties": {}}, "notes": ["on this polar face the barrier is rough, as the potential's slope in the semiconductor's middle is followed in a straight line to the face", "every interface is clean and at 0 K; the search lets the outer 3 to 4 Å of each crystal mix, which for a reactive metal can take up most or all of the contact, as that may be only 11 Å thick", "the search is short and can miss the lowest arrangement, and the barriers have no image lowering or band bending", "the k-mesh is shifted to leave out the zone's centre, so states at a band's very edge aren't sampled; a negative barrier means that the Fermi level lies in the band, and its size is rough", "VASP supplied the band edges' small steps from the k-mesh to the true extrema, and the spin–orbit shift", "in choosing the cells, any more or less O than a stoichiometric face has was priced at whichever end of the semiconductor's range of chemical potentials favours it least", "the search could add or remove outer atoms, so the element that meets the contact needn't be the one that usually ends this face"], "caution": "Some of these results are doubtful; see the notes after them.", "electron_barrier_eV": 0.25, "hole_barrier_eV": 2.25, "hse06_band_gap_eV": 2.5, "interface_energy_J_per_m2": 0.75, "interface_energy_with_no_reservoir_J_per_m2": 1.13, "values_are": "means over the cells", "cells_without_a_result": 0, "barrier_standard_error_eV": 0.26, "barrier_standard_error_is": "from these cells' scatter", "chemical_potentials_against_the_elements_eV": {"Zn": -1.64, "O": -1.64, "Nb": -0.89, "Pd": -0.3}, "cells": [{"contact_face": "(001)", "contact_strains_percent": [1.7, -2.2], "area_angstrom2": 45.4, "formula": "Nb12O45Pd34Zn44", "electron_barrier_eV": -0.0, "hole_barrier_eV": 2.5, "interface_energy_J_per_m2": 0.44, "rough_electron_barrier_at_the_opposite_face_eV": 0.01, "k_mesh": [6, 4, 1], "largest_force_eV_per_angstrom": 0.029, "relaxation_settled": true, "thickest_mixed_layer_angstrom": 0.6, "contact_atoms": 46, "contact_atoms_over_3.6_angstrom_from_the_semiconductors": 30, "structure_from_the_learned_potential": {"lattice_angstrom": [[4.858, 2.805, 0.0], [-6.478, 5.61, 0.0], [-1.465, 0.766, 39.387]], "species": ["Nb", "Nb", "Nb", "Pd", "Pd", "Pd", "Pd", "Pd", "Pd", "Pd", "Pd", "Pd", "Zn", "Zn", "Zn", "Zn", "Nb", "O", "O", "O", "O", "O", "Zn", "Zn", "Zn", "Zn", "Zn", "O", "O", "O", "O", "O", "Zn", "Zn", "Zn", "Zn", "Zn", "O", "O", "O", "O", "O", "Zn", "Zn", "Zn", "Zn", "Zn", "O", "O", "O", "O", "O", "Zn", "Zn", "Zn", "Zn", "Zn", "O", "O", "O", "O", "O", "Zn", "Zn", "Zn", "Zn", "Zn", "O", "O", "O", "O", "O", "Zn", "Zn", "Zn", "Zn", "Zn", "O", "O", "O", "O", "O", "Zn", "Zn", "Zn", "Zn", "Zn", "O", "O", "O", "O", "O", "Zn", "Zn", "Zn", "Zn", "O", "O", "O", "O", "O", "Nb", "Pd", "Nb", "Zn", "Pd", "Pd", "Pd", "Pd", "Pd", "Pd", "Pd", "Pd", "Pd", "Nb", "Nb", "Nb", "Pd", "Pd", "Pd", "Pd", "Pd", "Pd", "Pd", "Pd", "Pd", "Nb", "Nb", "Nb", "Pd", "Pd", "Pd", "Pd", "Pd", "Pd"], "cartesian_positions_angstrom": [[-3.041, 5.262, -15.108], [-0.318, 0.582, -15.092], [0.735, 4.298, -15.087], [-1.684, 2.953, -15.095], [2.104, 1.977, -15.09], [-0.624, 6.617, -15.058], [2.648, 3.875, -13.22], [-4.898, 5.708, -13.18], [0.224, 2.442, -13.12], [-2.481, 7.147, -13.112], [-3.61, 3.32, -13.111], [-1.186, 4.742, -13.051], [-1.645, 2.76, -11.208], [2.1, 2.47, -11.209], [-3.208, 5.482, -11.14], [0.062, 0.269, -11.062], [-0.098, 5.624, -10.751], [3.282, 3.8, -10.195], [-4.722, 6.467, -10.148], [-0.185, 3.92, -10.041], [-3.358, 3.644, -10.067], [-1.559, 6.542, -10.038], [3.24, 3.752, -8.222], [-4.842, 6.551, -8.187], [-3.226, 3.745, -8.03], [0.002, 3.717, -8.032], [-1.641, 6.581, -7.994], [-0.007, 5.613, -7.498], [0.004, 0.044, -7.537], [1.641, 2.809, -7.552], [-1.622, 2.79, -7.512], [-3.244, 5.612, -7.503], [-3.248, 5.618, -5.498], [-1.617, 2.792, -5.508], [-0.002, 5.609, -5.49], [-0.0, 0.025, -5.536], [1.634, 2.803, -5.546], [1.616, 0.945, -4.917], [-3.233, 3.743, -4.921], [-1.621, 6.562, -4.927], [3.236, 3.736, -4.914], [0.008, 3.733, -4.927], [1.619, 0.935, -2.929], [-3.239, 3.74, -2.929], [-1.619, 6.545, -2.929], [3.239, 3.74, -2.929], [0.0, 3.74, -2.929], [-3.239, 5.61, -2.296], [-1.619, 2.805, -2.296], [0.0, 5.61, -2.296], [0.0, 0.0, -2.296], [1.619, 2.805, -2.296], [-3.239, 5.61, -0.316], [-1.619, 2.805, -0.316], [0.0, 5.61, -0.316], [0.0, 0.0, -0.316], [1.619, 2.805, -0.316], [1.619, 0.935, 0.316], [-3.239, 3.74, 0.316], [-1.619, 6.545, 0.316], [3.239, 3.74, 0.316], [0.0, 3.74, 0.316], [1.619, 0.935, 2.296], [-3.239, 3.74, 2.296], [-1.619, 6.545, 2.296], [3.239, 3.74, 2.296], [0.0, 3.74, 2.296], [-3.239, 5.61, 2.929], [-1.619, 2.805, 2.929], [0.0, 5.61, 2.929], [0.0, 0.0, 2.929], [1.619, 2.805, 2.929], [-3.243, 5.589, 4.91], [-1.638, 2.833, 4.899], [0.008, 5.574, 4.91], [0.034, -0.009, 4.881], [1.585, 2.827, 4.889], [1.63, 0.963, 5.531], [-3.262, 3.728, 5.596], [-1.611, 6.538, 5.511], [3.249, 3.735, 5.45], [-0.023, 3.72, 5.624], [3.329, 3.731, 7.363], [-1.581, 6.566, 7.454], [1.668, 1.089, 7.479], [-0.087, 3.624, 7.619], [-3.278, 3.677, 7.584], [-3.22, 5.624, 8.06], [-6.388, 5.647, 8.072], [-1.728, 2.686, 8.249], [-0.086, 5.53, 8.239], [1.695, 2.94, 8.23], [-3.494, 5.952, 9.93], [2.322, 4.141, 9.754], [-5.943, 5.671, 9.992], [-0.565, 5.45, 10.118], [-1.868, 6.782, 10.599], [-0.824, 1.337, 10.749], [1.243, 5.464, 10.871], [-1.228, 4.02, 11.419], [1.607, 2.85, 11.241], [0.002, 2.52, 11.924], [-4.432, 5.89, 12.172], [-3.026, 3.757, 12.227], [-2.025, 7.27, 12.501], [0.052, 0.859, 14.161], [1.15, 4.594, 14.204], [-1.299, 3.16, 14.261], [-0.145, 6.932, 14.273], [2.471, 2.239, 14.248], [-2.571, 5.542, 14.331], [-2.051, 7.462, 16.22], [-3.142, 3.676, 16.225], [0.603, 2.724, 16.179], [3.01, 4.106, 16.194], [-4.5, 6.033, 16.212], [-0.671, 5.105, 16.237], [2.512, 2.276, 18.239], [-0.168, 6.96, 18.246], [-1.26, 3.208, 18.234], [0.089, 0.88, 18.242], [-2.604, 5.558, 18.231], [1.172, 4.608, 18.243], [3.056, 4.146, 20.257], [-4.498, 6.019, 20.258], [-0.717, 5.082, 20.25], [-3.145, 3.682, 20.256], [0.625, 2.74, 20.262], [-2.07, 7.42, 20.253], [1.173, 4.617, 22.278], [0.09, 0.867, 22.281], [-2.606, 5.551, 22.264], [-1.255, 3.211, 22.276], [2.524, 2.276, 22.28], [-0.186, 6.949, 22.28]]}, "structure_relaxed_in_r2scan": {"lattice_angstrom": [[4.858, 2.805, 0.0], [-6.478, 5.61, 0.0], [-1.477, 0.744, 39.338]], "species": ["Nb", "Nb", "Nb", "Pd", "Pd", "Pd", "Pd", "Pd", "Pd", "Pd", "Pd", "Pd", "Zn", "Zn", "Zn", "Zn", "Nb", "O", "O", "O", "O", "O", "Zn", "Zn", "Zn", "Zn", "Zn", "O", "O", "O", "O", "O", "Zn", "Zn", "Zn", "Zn", "Zn", "O", "O", "O", "O", "O", "Zn", "Zn", "Zn", "Zn", "Zn", "O", "O", "O", "O", "O", "Zn", "Zn", "Zn", "Zn", "Zn", "O", "O", "O", "O", "O", "Zn", "Zn", "Zn", "Zn", "Zn", "O", "O", "O", "O", "O", "Zn", "Zn", "Zn", "Zn", "Zn", "O", "O", "O", "O", "O", "Zn", "Zn", "Zn", "Zn", "Zn", "O", "O", "O", "O", "O", "Zn", "Zn", "Zn", "Zn", "O", "O", "O", "O", "O", "Nb", "Pd", "Nb", "Zn", "Pd", "Pd", "Pd", "Pd", "Pd", "Pd", "Pd", "Pd", "Pd", "Nb", "Nb", "Nb", "Pd", "Pd", "Pd", "Pd", "Pd", "Pd", "Pd", "Pd", "Pd", "Nb", "Nb", "Nb", "Pd", "Pd", "Pd", "Pd", "Pd", "Pd"], "cartesian_positions_angstrom": [[-3.016, 5.287, -15.1], [-0.301, 0.602, -15.076], [0.761, 4.335, -15.068], [-1.656, 2.976, -15.108], [2.12, 2.01, -15.117], [-0.604, 6.638, -15.096], [2.666, 3.895, -13.233], [-4.878, 5.732, -13.226], [0.241, 2.464, -13.136], [-2.46, 7.165, -13.138], [-3.589, 3.365, -13.118], [-1.152, 4.781, -13.067], [-1.643, 2.756, -11.266], [2.116, 2.487, -11.236], [-3.224, 5.483, -11.183], [0.046, 0.411, -11.19], [-0.11, 5.561, -10.77], [3.285, 3.805, -10.19], [-4.727, 6.47, -10.176], [-0.169, 3.879, -10.022], [-3.394, 3.604, -10.077], [-1.588, 6.422, -10.035], [3.235, 3.738, -8.256], [-4.853, 6.532, -8.24], [-3.238, 3.726, -8.074], [-0.006, 3.7, -8.038], [-1.651, 6.561, -8.04], [-0.016, 5.598, -7.474], [-0.002, 0.023, -7.531], [1.637, 2.786, -7.54], [-1.636, 2.776, -7.494], [-3.257, 5.592, -7.498], [-3.253, 5.61, -5.52], [-1.624, 2.786, -5.518], [-0.007, 5.604, -5.497], [-0.002, 0.015, -5.555], [1.632, 2.793, -5.56], [1.612, 0.936, -4.902], [-3.238, 3.737, -4.901], [-1.629, 6.554, -4.909], [3.234, 3.728, -4.901], [0.006, 3.724, -4.911], [1.619, 0.935, -2.929], [-3.239, 3.74, -2.929], [-1.619, 6.545, -2.929], [3.239, 3.74, -2.929], [0.0, 3.74, -2.929], [-3.239, 5.61, -2.296], [-1.619, 2.805, -2.296], [0.0, 5.61, -2.296], [0.0, 0.0, -2.296], [1.619, 2.805, -2.296], [-3.239, 5.61, -0.316], [-1.619, 2.805, -0.316], [0.0, 5.61, -0.316], [0.0, 0.0, -0.316], [1.619, 2.805, -0.316], [1.619, 0.935, 0.316], [-3.239, 3.74, 0.316], [-1.619, 6.545, 0.316], [3.239, 3.74, 0.316], [0.0, 3.74, 0.316], [1.619, 0.935, 2.296], [-3.239, 3.74, 2.296], [-1.619, 6.545, 2.296], [3.239, 3.74, 2.296], [0.0, 3.74, 2.296], [-3.239, 5.61, 2.929], [-1.619, 2.805, 2.929], [0.0, 5.61, 2.929], [0.0, 0.0, 2.929], [1.619, 2.805, 2.929], [-3.242, 5.592, 4.923], [-1.634, 2.834, 4.914], [0.016, 5.574, 4.918], [0.036, -0.0, 4.892], [1.594, 2.83, 4.896], [1.634, 0.969, 5.532], [-3.258, 3.73, 5.591], [-1.604, 6.539, 5.49], [3.251, 3.738, 5.456], [-0.014, 3.721, 5.617], [3.323, 3.741, 7.391], [-1.57, 6.561, 7.448], [1.666, 1.078, 7.498], [-0.078, 3.63, 7.636], [-3.269, 3.681, 7.611], [-3.207, 5.63, 8.039], [-6.393, 5.636, 8.048], [-1.709, 2.696, 8.228], [-0.078, 5.534, 8.233], [1.696, 2.936, 8.249], [-3.496, 5.994, 9.922], [2.287, 4.083, 9.836], [-5.914, 5.636, 9.984], [-0.566, 5.436, 10.13], [-1.865, 6.768, 10.612], [-0.813, 1.277, 10.726], [1.226, 5.471, 10.865], [-1.282, 3.954, 11.312], [1.57, 2.833, 11.315], [-0.078, 2.508, 11.917], [-4.431, 5.88, 12.168], [-3.053, 3.78, 12.24], [-2.026, 7.29, 12.533], [0.053, 0.872, 14.147], [1.152, 4.608, 14.177], [-1.293, 3.175, 14.241], [-0.135, 6.945, 14.265], [2.477, 2.244, 14.245], [-2.564, 5.537, 14.317], [-2.04, 7.467, 16.2], [-3.141, 3.675, 16.212], [0.605, 2.725, 16.166], [3.037, 4.127, 16.156], [-4.486, 6.041, 16.18], [-0.656, 5.097, 16.184], [2.525, 2.282, 18.197], [-0.162, 6.961, 18.209], [-1.25, 3.216, 18.208], [0.098, 0.885, 18.219], [-2.592, 5.565, 18.199], [1.181, 4.61, 18.211], [3.068, 4.149, 20.215], [-4.49, 6.022, 20.214], [-0.707, 5.085, 20.206], [-3.134, 3.684, 20.216], [0.638, 2.744, 20.223], [-2.059, 7.424, 20.217], [1.183, 4.626, 22.215], [0.099, 0.872, 22.22], [-2.601, 5.552, 22.196], [-1.248, 3.217, 22.213], [2.528, 2.281, 22.217], [-0.175, 6.954, 22.216]]}}, {"contact_face": "(112)", "contact_strains_percent": [1.7, -0.2], "area_angstrom2": 54.5, "formula": "Nb11O54Pd36Zn53", "electron_barrier_eV": 0.51, "hole_barrier_eV": 1.99, "interface_energy_J_per_m2": 1.05, "rough_electron_barrier_at_the_opposite_face_eV": -0.49, "k_mesh": [6, 4, 1], "largest_force_eV_per_angstrom": 0.049, "relaxation_settled": true, "thickest_mixed_layer_angstrom": 2.3, "contact_atoms": 47, "contact_atoms_over_3.6_angstrom_from_the_semiconductors": 29, "structure_from_the_learned_potential": {"lattice_angstrom": [[4.858, 2.805, 0.0], [-4.858, 8.415, 0.0], [-0.744, 1.67, 37.253]], "species": ["Nb", "Pd", "Pd", "Pd", "Pd", "Nb", "Pd", "Pd", "Pd", "Pd", "Pd", "Pd", "Pd", "Nb", "Pd", "Nb", "Zn", "Zn", "O", "O", "Zn", "Zn", "Zn", "O", "O", "O", "O", "O", "O", "Zn", "Zn", "Zn", "Zn", "O", "O", "O", "O", "Zn", "Zn", "Zn", "Zn", "Zn", "Zn", "Zn", "Zn", "O", "O", "O", "O", "O", "O", "Zn", "Zn", "Zn", "Zn", "Zn", "Zn", "O", "O", "O", "O", "O", "O", "Zn", "Zn", "Zn", "Zn", "Zn", "Zn", "O", "O", "O", "O", "O", "O", "Zn", "Zn", "Zn", "Zn", "Zn", "Zn", "O", "O", "O", "O", "O", "O", "Zn", "Zn", "Zn", "Zn", "Zn", "Zn", "O", "O", "O", "O", "O", "O", "Zn", "Zn", "Zn", "Zn", "Zn", "Zn", "O", "O", "O", "O", "O", "O", "Zn", "Zn", "Zn", "Zn", "Zn", "O", "O", "O", "Nb", "O", "O", "O", "Zn", "Pd", "Pd", "Pd", "Pd", "Pd", "Pd", "Nb", "Nb", "Pd", "Pd", "Pd", "Pd", "Pd", "Pd", "Pd", "Pd", "Nb", "Nb", "Pd", "Pd", "Pd", "Pd", "Pd", "Pd", "Nb", "Nb", "Pd", "Pd", "Pd", "Pd"], "cartesian_positions_angstrom": [[2.962, 5.356, -15.379], [0.511, 3.916, -15.369], [0.539, 1.12, -15.403], [-1.955, 5.37, -15.375], [2.958, 2.556, -15.401], [0.495, 9.57, -15.369], [-1.878, 8.175, -15.32], [0.489, 6.694, -15.393], [-3.54, 8.092, -13.185], [-1.125, 4.014, -13.188], [1.127, 8.083, -13.183], [3.758, 4.017, -13.078], [-1.275, 9.686, -13.078], [-1.234, 6.715, -13.032], [1.33, 5.216, -13.097], [1.752, 2.926, -11.262], [0.01, 11.091, -11.058], [3.174, 5.679, -11.059], [-1.45, 6.63, -10.923], [1.532, 1.129, -10.238], [-3.244, 5.641, -10.774], [0.241, 5.526, -10.889], [-1.567, 8.645, -10.872], [0.132, 3.577, -10.181], [3.004, 3.625, -10.092], [1.72, 6.607, -10.035], [0.076, 9.406, -9.993], [0.013, 5.581, -7.562], [-1.657, 8.446, -7.562], [1.649, 6.55, -8.096], [0.008, 9.381, -8.06], [3.223, 3.738, -8.055], [0.013, 3.701, -8.173], [1.614, 2.801, -7.511], [-1.593, 2.8, -7.523], [0.007, 0.043, -7.525], [-3.237, 5.613, -7.478], [-3.274, 9.389, -8.214], [-1.609, 6.555, -7.82], [-3.25, 5.605, -5.462], [-1.632, 8.448, -5.511], [-1.608, 2.8, -5.519], [0.022, 5.588, -5.511], [0.0, 0.02, -5.521], [1.616, 2.803, -5.52], [-0.008, 9.364, -4.932], [1.616, 0.941, -4.919], [1.625, 6.536, -4.929], [-1.602, 6.558, -4.962], [3.232, 3.741, -4.927], [0.001, 3.739, -4.923], [0.0, 9.35, -2.929], [1.619, 0.935, -2.929], [1.619, 6.545, -2.929], [-1.619, 6.545, -2.929], [3.239, 3.74, -2.929], [0.0, 3.74, -2.929], [-3.239, 5.61, -2.296], [-1.619, 8.415, -2.296], [-1.619, 2.805, -2.296], [0.0, 5.61, -2.296], [0.0, 0.0, -2.296], [1.619, 2.805, -2.296], [-3.239, 5.61, -0.316], [-1.619, 8.415, -0.316], [-1.619, 2.805, -0.316], [0.0, 5.61, -0.316], [0.0, 0.0, -0.316], [1.619, 2.805, -0.316], [0.0, 9.35, 0.316], [1.619, 0.935, 0.316], [1.619, 6.545, 0.316], [-1.619, 6.545, 0.316], [3.239, 3.74, 0.316], [0.0, 3.74, 0.316], [0.0, 9.35, 2.296], [1.619, 0.935, 2.296], [1.619, 6.545, 2.296], [-1.619, 6.545, 2.296], [3.239, 3.74, 2.296], [0.0, 3.74, 2.296], [-3.239, 5.61, 2.929], [-1.619, 8.415, 2.929], [-1.619, 2.805, 2.929], [0.0, 5.61, 2.929], [0.0, 0.0, 2.929], [1.619, 2.805, 2.929], [-3.233, 5.603, 4.901], [-1.625, 8.399, 4.902], [-1.617, 2.815, 4.907], [-0.003, 5.603, 4.892], [0.002, -0.006, 4.89], [1.606, 2.802, 4.893], [-0.0, 9.342, 5.513], [1.617, 0.935, 5.532], [1.605, 6.537, 5.557], [-1.611, 6.528, 5.574], [3.234, 3.739, 5.5], [0.003, 3.751, 5.585], [3.237, 3.706, 7.45], [-0.013, 9.35, 7.472], [1.593, 6.544, 7.513], [1.611, 0.935, 7.498], [-1.627, 6.533, 7.539], [0.033, 3.731, 7.55], [3.229, 5.593, 8.06], [1.599, 8.407, 8.13], [-1.623, 8.409, 8.115], [4.848, 2.8, 8.115], [1.65, 2.798, 8.189], [-0.001, 5.609, 8.368], [3.238, 5.467, 9.988], [1.482, 8.475, 10.103], [-0.016, 11.176, 10.088], [-1.662, 8.5, 10.088], [1.75, 2.708, 10.178], [-0.01, 3.709, 10.389], [-1.645, 6.522, 10.455], [1.624, 6.523, 10.472], [-0.017, 5.579, 10.489], [-3.292, 9.283, 10.712], [-0.066, 9.346, 10.729], [3.293, 3.758, 10.825], [3.786, 4.048, 12.848], [-1.016, 6.803, 12.882], [-0.928, 4.055, 12.898], [-3.398, 8.38, 12.906], [1.44, 5.523, 12.909], [-0.909, 9.669, 12.922], [1.457, 2.664, 12.939], [-2.547, 9.695, 15.006], [-0.175, 5.496, 15.013], [-0.166, 8.276, 15.128], [-2.623, 6.918, 15.129], [2.262, 4.108, 15.14], [2.285, 6.921, 15.086], [-0.165, 2.672, 15.155], [-0.153, 11.069, 15.103], [0.635, 4.106, 17.358], [-1.794, 8.319, 17.368], [0.612, 9.748, 17.31], [3.049, 5.548, 17.308], [3.06, 2.726, 17.368], [0.63, 6.93, 17.361], [0.629, 1.313, 17.378], [-1.804, 5.538, 17.364], [3.837, 4.178, 19.627], [1.408, 8.378, 19.614], [-1.016, 6.938, 19.649], [1.421, 2.776, 19.621], [-3.446, 8.386, 19.629], [-1.01, 4.163, 19.604], [-1.02, 9.779, 19.623], [1.411, 5.573, 19.604]]}, "structure_relaxed_in_r2scan": {"lattice_angstrom": [[4.858, 2.805, 0.0], [-4.858, 8.415, 0.0], [-0.768, 1.632, 37.189]], "species": ["Nb", "Pd", "Pd", "Pd", "Pd", "Nb", "Pd", "Pd", "Pd", "Pd", "Pd", "Pd", "Pd", "Nb", "Pd", "Nb", "Zn", "Zn", "O", "O", "Zn", "Zn", "Zn", "O", "O", "O", "O", "O", "O", "Zn", "Zn", "Zn", "Zn", "O", "O", "O", "O", "Zn", "Zn", "Zn", "Zn", "Zn", "Zn", "Zn", "Zn", "O", "O", "O", "O", "O", "O", "Zn", "Zn", "Zn", "Zn", "Zn", "Zn", "O", "O", "O", "O", "O", "O", "Zn", "Zn", "Zn", "Zn", "Zn", "Zn", "O", "O", "O", "O", "O", "O", "Zn", "Zn", "Zn", "Zn", "Zn", "Zn", "O", "O", "O", "O", "O", "O", "Zn", "Zn", "Zn", "Zn", "Zn", "Zn", "O", "O", "O", "O", "O", "O", "Zn", "Zn", "Zn", "Zn", "Zn", "Zn", "O", "O", "O", "O", "O", "O", "Zn", "Zn", "Zn", "Zn", "Zn", "O", "O", "O", "Nb", "O", "O", "O", "Zn", "Pd", "Pd", "Pd", "Pd", "Pd", "Pd", "Nb", "Nb", "Pd", "Pd", "Pd", "Pd", "Pd", "Pd", "Pd", "Pd", "Nb", "Nb", "Pd", "Pd", "Pd", "Pd", "Pd", "Pd", "Nb", "Nb", "Pd", "Pd", "Pd", "Pd"], "cartesian_positions_angstrom": [[3.008, 5.385, -15.341], [0.555, 3.948, -15.383], [0.588, 1.152, -15.379], [-1.876, 5.413, -15.374], [3.0, 2.581, -15.368], [0.544, 9.592, -15.328], [-1.834, 8.218, -15.33], [0.534, 6.707, -15.387], [-3.459, 8.153, -13.162], [-1.045, 4.037, -13.187], [1.28, 8.082, -13.242], [3.817, 4.034, -13.048], [-1.139, 9.67, -13.07], [-1.185, 6.812, -12.992], [1.391, 5.246, -13.107], [1.79, 2.947, -11.437], [0.024, 11.084, -11.064], [3.165, 5.69, -11.085], [-1.434, 6.61, -10.938], [1.468, 1.076, -10.211], [-3.316, 5.622, -10.832], [0.245, 5.447, -10.904], [-1.667, 8.693, -10.874], [0.077, 3.552, -10.205], [2.939, 3.585, -10.127], [1.692, 6.604, -10.053], [0.039, 9.381, -9.996], [-0.012, 5.56, -7.563], [-1.688, 8.428, -7.551], [1.635, 6.536, -8.137], [-0.015, 9.375, -8.086], [3.194, 3.72, -8.137], [0.004, 3.662, -8.25], [1.601, 2.797, -7.487], [-1.611, 2.779, -7.523], [-0.029, 0.035, -7.508], [-3.249, 5.604, -7.472], [-3.317, 9.397, -8.258], [-1.622, 6.544, -7.856], [-3.257, 5.599, -5.48], [-1.645, 8.443, -5.535], [-1.612, 2.794, -5.549], [0.016, 5.579, -5.543], [-0.01, 0.021, -5.538], [1.611, 2.803, -5.529], [-0.017, 9.358, -4.919], [1.608, 0.935, -4.901], [1.617, 6.528, -4.917], [-1.608, 6.551, -4.942], [3.227, 3.74, -4.904], [-0.01, 3.735, -4.905], [0.0, 9.35, -2.929], [1.619, 0.935, -2.929], [1.619, 6.545, -2.929], [-1.619, 6.545, -2.929], [3.239, 3.74, -2.929], [0.0, 3.74, -2.929], [-3.239, 5.61, -2.296], [-1.619, 8.415, -2.296], [-1.619, 2.805, -2.296], [0.0, 5.61, -2.296], [0.0, 0.0, -2.296], [1.619, 2.805, -2.296], [-3.239, 5.61, -0.316], [-1.619, 8.415, -0.316], [-1.619, 2.805, -0.316], [0.0, 5.61, -0.316], [0.0, 0.0, -0.316], [1.619, 2.805, -0.316], [0.0, 9.35, 0.316], [1.619, 0.935, 0.316], [1.619, 6.545, 0.316], [-1.619, 6.545, 0.316], [3.239, 3.74, 0.316], [0.0, 3.74, 0.316], [0.0, 9.35, 2.296], [1.619, 0.935, 2.296], [1.619, 6.545, 2.296], [-1.619, 6.545, 2.296], [3.239, 3.74, 2.296], [0.0, 3.74, 2.296], [-3.239, 5.61, 2.929], [-1.619, 8.415, 2.929], [-1.619, 2.805, 2.929], [0.0, 5.61, 2.929], [0.0, 0.0, 2.929], [1.619, 2.805, 2.929], [-3.232, 5.597, 4.92], [-1.626, 8.389, 4.919], [-1.617, 2.814, 4.93], [-0.004, 5.596, 4.908], [-0.001, -0.01, 4.902], [1.601, 2.799, 4.909], [-0.002, 9.338, 5.499], [1.614, 0.929, 5.517], [1.603, 6.532, 5.545], [-1.612, 6.521, 5.563], [3.232, 3.732, 5.489], [0.003, 3.744, 5.58], [3.226, 3.696, 7.457], [-0.016, 9.34, 7.475], [1.562, 6.519, 7.531], [1.6, 0.92, 7.501], [-1.607, 6.497, 7.561], [0.022, 3.746, 7.583], [3.218, 5.578, 8.036], [1.589, 8.396, 8.107], [-1.63, 8.395, 8.078], [4.84, 2.788, 8.104], [1.643, 2.774, 8.166], [-0.004, 5.595, 8.344], [3.213, 5.46, 9.978], [1.472, 8.45, 10.092], [-0.037, 11.177, 10.101], [-1.659, 8.463, 10.061], [1.728, 2.69, 10.178], [-0.028, 3.693, 10.351], [-1.655, 6.495, 10.43], [1.597, 6.502, 10.49], [-0.039, 5.549, 10.62], [-3.282, 9.253, 10.689], [-0.079, 9.332, 10.709], [3.268, 3.744, 10.789], [3.791, 4.078, 12.909], [-0.974, 6.868, 12.9], [-0.905, 4.13, 12.887], [-3.416, 8.424, 12.891], [1.485, 5.579, 12.884], [-0.888, 9.713, 12.911], [1.47, 2.72, 12.941], [-2.539, 9.705, 14.977], [-0.153, 5.52, 15.034], [-0.142, 8.313, 15.128], [-2.62, 6.936, 15.108], [2.251, 4.153, 15.134], [2.289, 6.957, 15.076], [-0.17, 2.709, 15.131], [-0.143, 11.105, 15.092], [0.647, 4.12, 17.337], [-1.781, 8.325, 17.342], [0.626, 9.779, 17.289], [3.063, 5.562, 17.278], [3.065, 2.731, 17.335], [0.649, 6.944, 17.351], [0.646, 1.335, 17.345], [-1.789, 5.543, 17.342], [3.846, 4.188, 19.587], [1.431, 8.391, 19.596], [-0.981, 6.933, 19.598], [1.436, 2.774, 19.604], [-3.436, 8.395, 19.6], [-1.003, 4.165, 19.57], [-0.996, 9.788, 19.592], [1.436, 5.576, 19.573]]}}], "notes_on_the_results": {"notes": ["in cell 2 one or more of the contact's atoms have at least four O neighbours, as in their oxide, which the mixed layer's thickness can miss; the barrier is that of this reacted interface", "at electron barriers under 0.37 eV the Fermi level is inside r²SCAN's own conduction band, whose electrons may hold the barrier up", "in 1 of its 2 cells the two crystals have mixed, so the interface isn't abrupt: the barrier there is that of the mixed layer found, and not of the contact's own crystal and face, and the interface energy includes the heat of that reaction, as far as this thin cell and short search let it go", "the search could add or remove atoms at the chemical potentials given, as if from a reservoir, and the interface energy includes what that gained; had the two crystals been their only source, with pure elements left over, the same cells would give 1.13 J/m², or less if those elements reacted in turn"]}, "run_times": ["structure search with the learned potential PET-MAD, 2 runs (135 to 154 atoms): 665 to 778 s each on 16 vCPUs (AMD EPYC).", "r²SCAN relaxation in our DFT code, 2 runs (135 to 154 atoms): 162 to 506 s each on 16 vCPUs (AMD EPYC, Intel Xeon).", "r²SCAN single point in our DFT code (135 atoms): 686 s on 16 vCPUs (AMD EPYC).", "r²SCAN single point in our DFT code (154 atoms): 662 s on 16 vCPUs (Intel Xeon)."]}